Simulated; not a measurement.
{"formula": "C10H10Br2Cl6N2Sn", "space_group": "P2_1/c", "property": "spin–orbit splittings at the band edges", "method": {"name": "r²SCAN with spin–orbit coupling", "program": "dft", "known_error": "In our tests on 11 semiconductors with no atom heavier than tellurium, r²SCAN's split-off energies were typically 5% under the measured ones (in Carrier and Wei, arXiv:cond-mat/0403409), while its gaps are usually too narrow, and its spin splittings have had only one test against measurement (Sakano et al., arXiv:1205.3005)."}, "notes": ["The bands, and so the gap, were made self-consistent with spin–orbit coupling, with no atom moved.", "The crystal has an inversion, which with time reversal keeps every level twofold, so no band's spins are split.", "The remaining notes are on the crystal's structure and ground state.", "In a crystal of molecules, the gap in r²SCAN+rVV10 was typically 35 to 45% narrower than by G₀W₀ in our tests."], "structure": {"cell": {"a": 8.929, "b": 10.678, "c": 11.102, "beta": 118.15}, "sites": [["N", "4e", 0.2628, 0.1862, 0.4101], ["H", "4e", 0.1414, 0.1538, 0.3501], ["H", "4e", 0.2284, 0.1801, 0.7663], ["H", "4e", 0.2778, 0.7118, 0.382], ["H", "4e", 0.3915, 0.6151, 0.7988], ["H", "4e", 0.468, 0.6034, 0.6005], ["Sn", "2a", 0, 0, 0], ["C", "4e", 0.3199, 0.2195, 0.8628], ["C", "4e", 0.3613, 0.1278, 0.5285], ["C", "4e", 0.4093, 0.7402, 0.4412], ["C", "4e", 0.4714, 0.663, 0.8936], ["C", "4e", 0.4855, 0.1799, 0.9366], ["Br", "4e", 0.2606, -0.0014, 0.5782], ["Cl", "4e", 0.0536, 0.5277, 0.3022], ["Cl", "4e", 0.0926, 0.7152, 0.5731], ["Cl", "4e", 0.2897, 0.0756, 0.1357]], "relaxed_in": "r²SCAN+rVV10", "starting_structure": "a measured one from the Crystallography Open Database"}, "values": {"r²SCAN_gap_without_the_coupling_eV": 3.41, "r²SCAN_gap_with_the_coupling_eV": 3.41, "valence_top_at": "Γ", "conduction_bottom_at": "Γ", "valence_spin_splitting_meV": 0, "valence_spin_splitting_coefficient_α_eV_Å": 0, "conduction_spin_splitting_meV": 0, "conduction_spin_splitting_coefficient_α_eV_Å": 0}, "ground_state": {"method": "r²SCAN+rVV10", "program": "dft", "energy_above_hull_meV_per_atom": 195, "magnetic_order": "none"}, "notes_on_the_results": {"notes": ["Without the coupling, neither edge is a threefold level that lies clear of the other bands, so no split-off energy is given."]}, "run_times": {"this_property": ["r²SCAN single point, 2 runs (62 atoms): 16 s (12 k-points) and 16 s (48 k-points) on 16 vCPUs.", "r²SCAN single point with band energies, 2 runs (62 atoms, 12 k-points): 15 s (bands at 5 k-points) and 44 s (bands at 59 k-points) on 16 vCPUs (Intel Xeon).", "r²SCAN+SOC single point with band energies (62 atoms, 12 k-points, with a search for the band edges over many further k-points): 60 s on 16 vCPUs (Intel Xeon).", "Together these used 40 vCPU-minutes."]}}